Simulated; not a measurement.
{"formula": "TlSrTiBr6", "space_group": "Cc", "property": "electric field gradients and quadrupole couplings", "method": {"name": "r²SCAN+U+rVV10 (U = 1.4 eV on Ti)", "program": "dft", "known_error": "In our tests on 74 crystals, none a known magnet or with a U, 83 quadrupole couplings lay typically 10% from the measured ones, but small ones can be far off, and in four salts with nearly degenerate d orbitals Fe's Mössbauer splittings were mostly 1.6 to 3 times too large."}, "notes": ["The gradients are for atoms at rest. Vzz is the tensor's principal value of largest size. A coupling is the size of eQVzz/h, for the isotope's tabulated quadrupole moment Q (Stone, IAEA, INDC(NDS)-0833, 2021). A site's number counts its element's sites in the structure's order.", "Spin–orbit coupling is left out, which can move the gradients at and beside Tl. In our tests it moved some heavy elements' by next to nothing, and Bi's in Bi₂Se₃ by over half.", "We haven't compared a gradient at Tl with measurement, so the known error doesn't cover it.", "The gradients are those of the magnetic state, whose order, uneven filling of the orbitals or slight distortion can give a site a gradient or an asymmetry that the structure's symmetry forbids. Where it makes a site's atoms differ, the largest is given. An NQR line leaves out the hyperfine field of that order, which would split it.", "The remaining notes are on the crystal's structure and ground state.", "In our tests on five chlorides and bromides, the gap in r²SCAN with a U was up to 1.5 eV too narrow.", "r²SCAN+U+rVV10 can choose the wrong magnetic order, or give one to a crystal that really has none.", "A U can give moments to a compound with one d electron that really has none, as it does the metal SrVO₃, and VO₂, whose ions really pair.", "With a U, an order of the d orbitals can distort a crystal far more than it really does."], "caution": "The crystal's structure or ground state is in some doubt; see the notes after the results.", "values": {"sites": {"Tl": {"Vzz_1e21_V_per_m2": 8.3, "asymmetry": 0.15}, "Sr": {"Vzz_1e21_V_per_m2": 2.9, "asymmetry": 0.14, "isotope": "87Sr", "quadrupole_coupling_size_MHz": 21.4, "highest_NQR_line_MHz": 3.56}, "Ti": {"Vzz_1e21_V_per_m2": 8.13, "asymmetry": 0.12, "isotope": "49Ti", "quadrupole_coupling_size_MHz": 48.6, "highest_NQR_line_MHz": 10.4}, "Br1": {"Vzz_1e21_V_per_m2": 11.5, "asymmetry": 0.38, "Vzz_axis": "towards a neighbouring Ti", "isotope": "79Br", "quadrupole_coupling_size_MHz": 86.0, "highest_NQR_line_MHz": 44.0}, "Br2": {"Vzz_1e21_V_per_m2": 10.3, "asymmetry": 0.38, "Vzz_axis": "towards a neighbouring Ti", "isotope": "79Br", "quadrupole_coupling_size_MHz": 77.1, "highest_NQR_line_MHz": 39.5}, "Br3": {"Vzz_1e21_V_per_m2": 10.4, "asymmetry": 0.29, "Vzz_axis": "towards a neighbouring Ti", "isotope": "79Br", "quadrupole_coupling_size_MHz": 77.8, "highest_NQR_line_MHz": 39.4}, "Br4": {"Vzz_1e21_V_per_m2": 13.3, "asymmetry": 0.69, "Vzz_axis": "towards a neighbouring Ti", "isotope": "79Br", "quadrupole_coupling_size_MHz": 98.9, "highest_NQR_line_MHz": 53.2}, "Br5": {"Vzz_1e21_V_per_m2": 13.2, "asymmetry": 0.78, "Vzz_axis": "towards a neighbouring Ti", "isotope": "79Br", "quadrupole_coupling_size_MHz": 98.3, "highest_NQR_line_MHz": 53.9}, "Br6": {"Vzz_1e21_V_per_m2": 13.5, "asymmetry": 0.48, "Vzz_axis": "towards a neighbouring Ti", "isotope": "79Br", "quadrupole_coupling_size_MHz": 101, "highest_NQR_line_MHz": 52.3}}}, "structure": {"cell": {"a": 7.341, "b": 12.583, "c": 11.874, "beta": 90.04}, "sites": [["Tl", "4a", 0, 0.0035, 0], ["Sr", "4a", 0.0023, 0.3253, 0.3241], ["Ti", "4a", 0.0002, 0.3388, 0.8833], ["Br", "4a", 0.0615, 0.4989, 0.5092], ["Br", "4a", 0.2127, 0.2261, 0.0105], ["Br", "4a", 0.2274, 0.2128, 0.5126], ["Br", "4a", 0.2931, 0.0326, 0.2665], ["Br", "4a", 0.2952, 0.3794, 0.7646], ["Br", "4a", 0.4156, 0.3277, 0.2664]], "relaxed_in": "r²SCAN+U+rVV10 (U = 1.4 eV on Ti)", "starting_structure": "a calculated one from the Alexandria database"}, "ground_state": {"method": "r²SCAN+U+rVV10", "program": "dft", "energy_above_hull_meV_per_atom": 36, "magnetic_order": "ferromagnetic", "kind_of_order_is_decided_in_this_method": false}, "notes_on_the_results": {"notes": ["By Löwdin's projections, Br4's p orbital along the axis of Vzz holds 1.74 electrons, and the two across it 1.84 each on average; Br5's p orbital along the axis of Vzz holds 1.74 electrons, and the two across it 1.85 each on average; Br6's p orbital along the axis of Vzz holds 1.74 electrons, and the two across it 1.84 each on average. These counts move charge from anions to cations, so they compare only between sites with like neighbours, and to about 0.03 electron. In our tests an imbalance of under 0.2 electron followed the gradient poorly.", "The remaining notes are on the crystal's structure and ground state.", "The crystal's relaxation moved far from the starting structure.", "The crystal's relaxation began in space group P-31c with 18 atoms in the primitive cell, and didn't keep that symmetry.", "The magnetic order is undecided, since the lowest states are too close to rank with confidence. The spins lie 7.2 Å or more apart and hardly couple, so they would be paramagnetic at all but the lowest temperatures.", "The gap depends on the order: in r²SCAN+U+rVV10 and on the same k-points, another state, with opposed spins and no net moment, has a gap that is 0.05 eV wider.", "The electrons with a U may settle in several states, and this is the lowest that a search found in this cell."]}, "run_times": {"this_property": ["r²SCAN+U+rVV10 single point with electric field gradients (18 atoms, 96 k-points, spin-polarised): 2.0 min on 16 vCPUs (Intel Xeon).", "r²SCAN+U+rVV10 single point (18 atoms, 96 k-points, spin-polarised): 2.3 min on 16 vCPUs (Intel Xeon).", "Together these used 69 vCPU-minutes."]}}